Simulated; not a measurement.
{"formula": "SnIr3Te5", "space_group": "P2/m", "property": "Mössbauer parameters", "of": {"nucleus": "119Sn"}, "method": {"name": "r²SCAN", "program": "dft", "known_error": "In our tests its isomer shifts missed 27 measured ones by 0.12 mm/s on average, and its splittings were typically a quarter off, and too large for tin(II)."}, "notes": ["The parameters are for atoms at rest. Velocities are for the γ ray of 23.87 keV. The splitting has the sign of eQVzz, for the excited level's tabulated quadrupole moment Q of −132 mb (Stone, IAEA, INDC(NDS)-0833, 2021).", "The isomer shift is against CaSnO₃ or SnO₂, from the density at the nucleus by a straight line that is fitted to the measured shifts of 27 sites. How well it ranks similar crystals hasn't been tested.", "Spin–orbit coupling is left out, which can move the gradients at and beside Sn, Ir and Te. In our tests it moved some heavy elements' by next to nothing, and Bi's in Bi₂Se₃ by over half."], "values": {"sites": {"Sn": {"isomer_shift_mm_per_s": 1.99, "quadrupole_splitting_mm_per_s": -2.13, "Vzz_1e21_V_per_m2": 25.6, "asymmetry": 0.09, "Vzz_axis": "towards a neighbouring Te"}}}, "structure": {"cell": {"a": 6.453, "b": 4.08, "c": 16.243, "beta": 91.05}, "sites": [["Sn", "2m", 0.3557, 0, 0.2567], ["Ir", "1a", 0, 0, 0], ["Ir", "1h", 0.5, 0.5, 0.5], ["Ir", "2m", 0.0071, 0, 0.663], ["Ir", "2n", 0.4981, 0.5, 0.1655], ["Te", "2m", 0.367, 0, 0.9266], ["Te", "2m", 0.3813, 0, 0.5953], ["Te", "2n", 0.1307, 0.5, 0.0947], ["Te", "2n", 0.1318, 0.5, 0.4257], ["Te", "2n", 0.1409, 0.5, 0.7564]], "relaxed_in": "r²SCAN", "starting_structure": "a calculated one from the Alexandria database"}, "ground_state": {"method": "r²SCAN", "program": "dft", "energy_above_hull_meV_per_atom": 12, "magnetic_order": "none"}, "notes_on_the_results": {"notes": ["By Löwdin's projections, Sn's valence shell holds 1.57 s and 2.56 p electrons, of which the p orbital along the axis of Vzz holds 0.67 electrons, and the two across it 0.94 each on average. These counts move charge from anions to cations, so they compare only between sites with like neighbours, and to about 0.03 electron. In our tests such counts followed large changes of a gradient, but not always those of about 10%. In a few test crystals an s electron was worth about +3.6 mm/s of shift, and a p electron −0.4."]}, "run_times": {"this_property": ["r²SCAN single point with electric field gradients, 2 runs (18 atoms): 40 s (216 k-points) and 41 s (432 k-points) on 16 vCPUs (Intel Xeon).", "r²SCAN single point (18 atoms, 216 k-points): 55 s on 16 vCPUs (Intel Xeon).", "Together these used 36 vCPU-minutes."]}}